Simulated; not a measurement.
{"formula": "SnS", "space_group": "Fm-3m", "property": "surface energy and work function", "of": {"face": "(2 1 0)", "termination": "SnS, with SnS at 1.30 Å beneath it as cut"}, "method": {"name": "r²SCAN on a slab", "program": "dft"}, "notes": ["The cut breaks 15.9 Sn–S (2.91 Å) bonds per nm², for the two new faces together.", "The slab is bare and stoichiometric. A learned potential (PET-OMat) chose its cut and starting positions, from which r²SCAN relaxed it, with its middle held.", "The values leave out spin–orbit coupling.", "The remaining notes are on the crystal's structure and ground state.", "The ground state's two gaps alone don't show whether spin–orbit coupling has inverted the bands."], "caution": "Some of these results are doubtful; see the notes after them.", "values": {"surface_energy_J_per_m2": null, "work_function_eV": null}, "structure": {"cell": {"a": 5.811}, "sites": [["Sn", "4a", 0, 0, 0], ["S", "4b", 0.5, 0.5, 0.5]], "relaxed_in": "r²SCAN", "starting_structure": "a calculated one from the Materials Project", "slab": {"atoms": 24, "thickness_A": 15.6, "surface_cell": {"a": 5.81, "b": 7.12, "gamma": 114.1}}}, "ground_state": {"method": "r²SCAN", "program": "dft", "energy_above_hull_meV_per_atom": 96, "magnetic_order": "none"}, "notes_on_the_results": {"notes": ["More than 3.5 Å below the face, neighbouring atoms move 0.5 Å against each other as the slab relaxes, so it may no longer be a piece of this crystal. So its figures are unreliable, and none is given as a value.", "The remaining notes are on the crystal's structure and ground state.", "The crystal lies 96 meV per atom above another structure of this formula, a measured one (COD 8104281) in space group Pnma.", "The ground state's bands, in r²SCAN, touch or overlap only slightly, and that functional can close a real gap."], "on_the_method": {"known_error": "None applies, since it gives no value."}}, "run_times": {"this_property": ["The learned potential PET-OMat, first guess at the structure, which DFT may not use (2 atoms): 8 s on 4 vCPUs (Intel Xeon).", "The learned potential PET-OMat, screening and relaxations of candidate slabs, 3 runs (at most 128 atoms): from 22 s (1 face) to 47 s (7 faces) on 16 vCPUs (Intel Xeon), summing to 99 s.", "r²SCAN relaxation in a fixed cell, 5 runs (cell with vacuum): from 9 s (10 atoms, 81 k-points, 5 steps) to 50 s (20 atoms, 54 k-points, 11 steps) on 16 vCPUs (AMD EPYC), summing to 2.8 min.", "r²SCAN single point, 5 runs: from 15 s (2 atoms, 5,000 k-points) to 73 s (4 atoms, 2,240 k-points) on 4 vCPUs (AMD EPYC), summing to 2.8 min.", "r²SCAN single point, 4 runs (cell with vacuum): from 26 s (20 atoms, 112 k-points) to 69 s (48 atoms, 50 k-points) on 16 vCPUs (AMD EPYC), summing to 2.5 min.", "r²SCAN single point with band energies (10 atoms, 196 k-points, bands at 23 k-points, cell with vacuum): 26 s on 4 vCPUs (AMD EPYC).", "r²SCAN single point with band energies (48 atoms, 50 k-points, bands at 18 k-points, cell with vacuum): 66 s on 16 vCPUs (AMD EPYC).", "Together these used 2.4 vCPU-hours.", "These runs were for 5 cuts of its faces together."]}}